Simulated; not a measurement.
{"property": "binding energies and charge levels of a defect pair", "host": "bulk 2H-WSe₂", "formula": "WSe2", "space_group": "P6_3/mmc", "defect": "Mo on a site of W next to P on a site of Se", "symbol": "Mo_W–P_Se", "method": "The defects' values and the gaps are calculated by DFT, and not measured. The main ones are the hybrid HSE06's, with r²SCAN's beside them where those were obtained. The program is the DFT code, a plane-wave PAW code, at 420 eV, with one mean-value k-point in each supercell. In every functional the cell is held at the measured lattice, and the host's sites and the distances between them are r²SCAN's. At each charge r²SCAN relaxed many starts in the small cell (sites, bonds made or broken, spins and random moves), and the best of those in the main cell. HSE06 then relaxed the best few at the charges that might be stable, with further starts where a carrier might settle on one atom. Charged cells have Kumagai and Oba's correction (Phys. Rev. B 89, 195205), by our own code, with the static permittivity. Band edges are the perfect crystal's in the same functional, a hybrid's from a coarse mesh plus r²SCAN's change to a fine one, and they aren't shifted to the measured gap. As a check of the size, r²SCAN's lowest structures were relaxed again in the large cell. There is no spin–orbit coupling, dispersion term or vibrational energy. Each run's spin is collinear and fixed. Open shells with no net spin were tried only on dangling bonds in a covalent crystal, or where some moments had turned over by themselves. Holes on separate anions were mostly tried only with parallel spins, so their net spin is undecided.", "known_error": "Against 60 measured levels of pairs, most of them in Si and none a deep one in an oxide, this method's HSE06 missed by 0.09 eV on average and by at most 0.42, so close levels or spins may be in the wrong order, and 14 of the 60 came out metastable or at or beyond a band's edge. Against 18 measured binding energies HSE06 missed by 0.21 eV on average and by at most 0.74, nearly always binding too strongly. Other functionals' values weren't checked against measurements. Levels in wide-gap oxides and nitrides are probably less sure, since they move with the share of exact exchange. The large cell moved about 95% of r²SCAN's levels and bindings by 0.09 eV or less, though it tends to move a layered host's further. Searching 61 defects again, with three times the random moves, found a lower state in HSE06 for 5 of them, by 0.2 to 0.5 eV, and at 7 of 183 stable charges.", "definitions": "The two parts are nearest neighbours of their kinds of site, and an interstitial lies beside its partner or on an atom beside it. A binding energy is the separate parts' energy less the pair's, so it's positive where they attract. At a fixed charge the parts share it in the cheapest way that their counted states allow, which may leave a hole (h⁺) or an electron (e⁻) to the crystal. At a given Fermi level each has its own stable charge, and electrons come and go at that level. A neutral defect is the lowest of its neutral state and its charged ones with their carriers given to the crystal, at the band's edge or self-trapped. Each charge has the lowest sites, shape and spin that were found for it, so a level may join states on unlike sites. Levels are thermodynamic. Stable charges, structures and unlabelled values are HSE06's. A level at or just beyond an edge is of a localised state, and may lie inside the real gap, above all where HSE06's is too narrow. Another functional's values are for the same charges, from its own valence band, and may lie outside its own gap. They're left out where no such state was obtained in it, or its lowest isn't counted. A state isn't counted if a carrier has over 30% of its weight spread on the far half of the atoms, so shallow, hydrogen-like levels are missing, and such a donor or acceptor shows as charged across the gap. Nor is one in which the host breaks down at an extreme charge, by joining its anions with more holes than the parts bring or by further atoms leaving their sites, though most that have a milder charge's shape do count, as do most pairs with v_O at +2. Such states weren't searched in full. A state's energy is its cell's less the perfect cell's, with its electrons exchanged at the valence band's top and no reservoir for its atoms. Its nearest atoms are in Å from its middle. An atom's moment is the spin in its share of the cell, which can be a neighbour's dangling bond's. A small v is a vacancy.", "notes_with_values_in_HSE06_unless_they_name_another_method": [], "band_gap_eV": {"HSE06": 1.45, "r2SCAN": 1.1}, "binding_energies": {"at_fixed_charge": [{"reaction": "Mo_W(0) + P_Se(0) → Mo_W–P_Se(0)", "binding_eV": {"HSE06": -0.01, "r2SCAN": -0.02, "r2SCAN_in_the_large_cell": -0.02}}, {"reaction": "Mo_W(0) + P_Se(-1) → Mo_W–P_Se(-1)", "binding_eV": {"HSE06": 0.0, "r2SCAN": -0.01, "r2SCAN_in_the_large_cell": -0.02}}], "by_fermi_level_in_HSE06": [{"fermi_level": "the valence band's top", "reaction": "Mo_W(0) + P_Se(0) → Mo_W–P_Se(0)", "binding_eV": {"HSE06": -0.01}}, {"fermi_level": "mid-gap", "reaction": "Mo_W(0) + P_Se(-1) → Mo_W–P_Se(-1)", "binding_eV": {"HSE06": 0.0}}, {"fermi_level": "the conduction band's bottom", "reaction": "Mo_W(0) + P_Se(-1) → Mo_W–P_Se(-1)", "binding_eV": {"HSE06": 0.0}}], "between_neutral_defects_in_HSE06": {"binding_eV": {"HSE06": -0.01}, "with_their_carriers_in_the_crystal": []}, "further_apart_in_r2SCAN": {"charge": -1, "about": "Some pairings beyond nearest neighbours, on the nearest pair's kinds of site, each relaxed once at its spin, with no search. A negative energy means that it's bound more strongly.", "pairings": [{"sites_apart_Å": 4.14, "energy_above_the_nearest_pair_eV": {"r2SCAN": -0.02}}, {"sites_apart_Å": 4.81, "energy_above_the_nearest_pair_eV": {"r2SCAN": -0.01}}, {"sites_apart_Å": 5.28, "energy_above_the_nearest_pair_eV": {"r2SCAN": -0.03}}]}}, "stable_charges_in_HSE06": [0, -1], "charge_transition_levels": [{"transition": "(0/-1)", "above_valence_band_eV": {"HSE06": 0.14, "r2SCAN": 0.07, "r2SCAN_in_the_large_cell": 0.07}, "below_conduction_band_in_HSE06_eV": 1.31}], "parts_alone": {"Mo_W": {"stable_charges_in_HSE06": [0], "charge_transition_levels": []}, "P_Se": {"stable_charges_in_HSE06": [0, -1], "charge_transition_levels": [{"transition": "(0/-1)", "above_valence_band_eV": {"HSE06": 0.15, "r2SCAN": 0.07, "r2SCAN_in_the_large_cell": 0.07}, "below_conduction_band_in_HSE06_eV": 1.3}]}}, "states": [{"method": "HSE06", "charge": 0, "stable_for_fermi_levels_eV": [0.0, 0.14], "net_spin_μB": 1, "structure": "One P lies on a 3-fold site of Se, with 1 Mo at 2.40 Å and 2 W at 2.40 Å. One Mo lies on a 6-fold site of W, with 1 P at 2.40 Å, 5 Se at 2.51 to 2.52 Å and 2 W at 3.24 Å. Those two atoms are 2.40 Å apart. Its largest moments, in μB, are 0.18 on P and 0.10 on Mo.", "energy_eV": {"HSE06": 10143.153}, "of_which_Kumagai_Oba_correction_eV": 0, "nearest_atoms": ["P -0.81 0.47 -0.75", "Mo 0.81 -0.47 0.75", "W -0.81 2.34 0.75", "W -2.43 -0.46 0.75", "Se -0.81 0.47 2.44", "Se 2.45 0.47 -0.90", "Se 0.82 -2.36 -0.90", "Se 2.47 0.48 2.40", "Se 0.82 -2.38 2.40", "Se -2.44 -2.36 -0.90", "Se 0.83 3.30 -0.90", "Se -2.45 3.30 -0.90", "Se -4.08 0.47 -0.90", "W -0.81 -3.33 0.75", "W 2.48 2.37 0.75", "W 4.11 -0.47 0.75", "W 2.46 -3.32 0.75"]}, {"method": "HSE06", "charge": -1, "stable_for_fermi_levels_eV": [0.14, 1.45], "net_spin_μB": 0, "structure": "One P lies on a 3-fold site of Se, with 2 W at 2.43 Å and 1 Mo at 2.44 Å. One Mo lies on a 6-fold site of W, with 1 P at 2.44 Å, 5 Se at 2.51 to 2.52 Å and 2 W at 3.22 Å. Those two atoms are 2.44 Å apart.", "energy_eV": {"HSE06": 10143.296}, "of_which_Kumagai_Oba_correction_eV": 0.185, "nearest_atoms": ["P 0.80 0.46 -0.79", "Mo -0.80 -0.46 0.79", "W 2.42 -0.46 0.78", "W 0.81 2.32 0.78", "Se 0.81 0.47 2.47", "Se -0.82 -2.34 -0.88", "Se -2.44 0.46 -0.88", "Se -0.82 -2.38 2.43", "Se -2.47 0.47 2.43", "Se -0.82 3.28 -0.88", "Se 2.44 -2.35 -0.88", "Se 2.44 3.29 -0.88", "Se 4.06 0.47 -0.88", "W -2.48 2.36 0.77", "W 0.81 -3.33 0.77", "W -2.46 -3.32 0.77", "W -4.11 -0.48 0.77"]}], "search": {"charges_tried": [-3, -2, -1, 0, 1, 2, 3], "r2SCAN_relaxations_in_the_small_cell": 211, "r2SCAN_relaxations_in_the_main_cell": 7, "HSE06_relaxations": 3}, "host_crystal": {"lattice": "measured (Schutte et al., Journal of Solid State Chemistry, 1987, doi:10.1016/0022-4596(87)90057-0), with the atoms relaxed in r²SCAN", "primitive_cell_Å": ["3.2820 0.0000 0.0000", "-1.6410 2.8423 0.0000", "0.0000 0.0000 12.9600"], "atoms_Å": ["W 0.0000 1.8949 3.2400", "W 1.6410 0.9474 9.7200", "Se 0.0000 1.8949 8.0526", "Se 1.6410 0.9474 4.9074", "Se 1.6410 0.9474 1.5726", "Se 0.0000 1.8949 11.3874"], "static_permittivity_in_r2SCAN_xx_yy_zz": [14.7, 14.7, 6.8], "supercells": {"small": {"atoms": 72, "nearest_image_Å": 11.4}, "main": {"atoms": 120, "nearest_image_Å": 13.1, "matrix": [[0, -4, 0], [1, 0, 1], [-5, -3, 0]], "k_point": [0.23, 0.27, 0.25]}, "large": {"atoms": 240, "nearest_image_Å": 18.3}}}, "run_times": ["search of many r²SCAN relaxations, four at a time, in the small cell, 10 runs (72 atoms): 900 to 2,799 s each on 16 vCPUs (AMD EPYC).", "r²SCAN relaxation, in the main cell, 14 runs: 88 to 258 s each on 8 vCPUs (AMD EPYC, Intel Xeon).", "HSE06 band edges, in the primitive cell (6 atoms): 15 s on 32 vCPUs (AMD EPYC).", "r²SCAN band edges, in the primitive cell, 2 runs (6 atoms): 6 to 10 s each on 32 vCPUs (AMD EPYC).", "HSE06 relaxation, in the main cell, 4 runs: 8 to 18 s each on one H100.", "r²SCAN relaxation, in the large cell, 4 runs: 6 to 13 s each on one H100."]}